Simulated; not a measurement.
{"material": "amorphous Zn₅₃Ga₃₈Hf₉ oxide", "nominal_atomic_percent": {"Ga": 16.67, "Hf": 3.95, "O": 56.14, "Zn": 23.25}, "how_its_cells_were_made": "The learned potential PET-MAD-S 1.6 cooled 6 melts of about 99 atoms (starting temperature 2900 to 3200 K) at 64 to 71 K/ps, with its pressure corrected to DFT's, to 45% of their starting temperature, and then to 300 K in a few ps. VASP, in r²SCAN+rVV10 without spin, then relaxed each glass's atoms and volume at 0 K. Springs kept the hot anions from pairing. So fast a quench leaves more disorder than a real glass has, and the composition may really crystallise or unmix.", "cell": "Number 5 of 6. One cell's values scatter about the glass's.", "atoms_in_the_cell": {"Ga": 16, "Hf": 4, "O": 54, "Zn": 22}, "structure": {"method": "A learned potential's quench, last relaxed in r²SCAN+rVV10 by our DFT code.", "cubic_cell_side_angstrom": 10.535, "positions_angstrom": {"Ga": [[7.8, 10.52, 4.97], [8.47, 2.74, 6.56], [7.24, 5.83, 10.37], [9.27, 2.49, 3.46], [10.02, 6.08, 9.01], [3.68, 7.93, 9.9], [9.91, 3.12, 8.77], [5.54, 0.82, 7.14], [7.52, 5.68, 6.99], [6.09, 2.68, 4.94], [3.1, 10.03, 5.72], [7.79, 7.45, 4.09], [5.98, 8.03, 1.63], [0.52, 8.88, 10.17], [4.19, 4.73, 10.21], [8.94, 9.68, 2.06]], "Hf": [[2.39, 9.64, 2.31], [6.92, 1.21, 2.02], [4.23, 0.63, 10.12], [1.25, 1.22, 7.93]], "O": [[3.18, 1.16, 8.53], [0.53, 1.91, 9.72], [3.81, 6.38, 0.41], [7.93, 9.68, 8.77], [0.63, 9.64, 8.47], [7.98, 2.88, 4.82], [6.9, 3.89, 7.01], [1.94, 7.81, 3.04], [10.13, 7.33, 10.37], [8.74, 0.58, 3.4], [6.18, 1.02, 3.92], [4.26, 6.59, 5.42], [3.07, 3.53, 0.43], [9.52, 4.13, 7.22], [6.43, 7.43, 10.52], [2.77, 0.68, 1.01], [1.97, 5.22, 5.05], [4.83, 9.36, 9.66], [7.26, 0.99, 6.46], [4.73, 2.21, 6.17], [7.01, 9.58, 2.0], [8.49, 0.71, 0.8], [8.12, 6.22, 5.36], [4.7, 9.79, 6.6], [0.1, 9.77, 1.19], [5.48, 4.06, 3.91], [5.26, 1.63, 1.07], [7.7, 3.03, 2.32], [1.03, 0.15, 3.41], [3.51, 10.26, 3.97], [9.71, 1.52, 7.44], [2.21, 8.55, 0.32], [0.11, 3.04, 4.55], [8.3, 5.42, 1.29], [1.83, 0.75, 6.05], [8.22, 2.8, 9.55], [2.79, 3.07, 3.5], [6.01, 4.46, 10.45], [6.49, 6.78, 2.9], [6.75, 8.93, 4.72], [9.26, 9.56, 5.68], [0.89, 5.42, 1.92], [9.18, 8.01, 2.95], [1.57, 3.16, 7.45], [8.18, 5.95, 8.77], [6.16, 7.01, 7.46], [10.34, 2.8, 1.82], [1.85, 8.63, 5.76], [3.19, 7.41, 8.25], [0.41, 6.42, 7.51], [4.3, 4.49, 8.37], [4.42, 8.9, 1.98], [5.82, 1.41, 8.9], [10.4, 4.52, 9.91]], "Zn": [[1.62, 1.76, 4.37], [9.85, 6.59, 1.7], [0.03, 1.15, 0.87], [3.55, 2.36, 1.94], [5.48, 8.03, 5.94], [1.2, 3.86, 0.62], [6.37, 3.39, 8.82], [8.83, 3.6, 0.74], [2.31, 6.67, 1.57], [3.78, 4.62, 4.53], [0.72, 4.68, 6.47], [9.28, 9.99, 7.52], [0.36, 9.59, 4.8], [2.47, 7.08, 4.74], [7.78, 0.87, 9.51], [6.83, 4.84, 2.75], [6.55, 8.41, 8.82], [3.48, 3.03, 7.43], [1.49, 7.96, 7.53], [5.3, 9.77, 3.58], [4.27, 6.11, 7.32], [1.13, 4.31, 3.48]]}}, "density": {"method": "The volume that VASP's r²SCAN+rVV10 gave after the learned potential's quench.", "known_error": "It was 4% from the measured density (root mean square) in 45 oxide glasses and dense films.", "g_per_cm3": 5.87}, "thermal_conductivity": {"method": "Calculated by the harmonic theory of Allen and Feldman, in r²SCAN+rVV10 without spin, by our plane-wave PAW DFT code. That relaxed the cell's atoms again at its volume, to 0.003 eV/Å, and found its force constants by perturbation theory, at 500 eV and Γ. They were interpolated to 4×4×4 wavevectors, with the long-ranged forces of the Born charges. A mode's diffusivity sums its couplings to the others by the heat flux, and we gave that sum's delta function a Gaussian's standard deviation of 1 meV, which is four spacings of the lower half of the modes. The modes have Bose–Einstein statistics, and the structure is frozen at every temperature. Anharmonicity, the long free paths of sound waves, any electrons' heat and a film's interfaces are left out.", "known_error": "It usually reads low, and it failed its check on films. For about 55 bulk oxide glasses at room temperature, it gave a median 0.8 of the measured value, and 0.65 to 1.1 for eight in ten. About a quarter of those were measured as diffusivities, which we multiplied by our own heat capacities. For 19 oxide and nitride films the median was 0.8 too, but that range was 0.5 to 1.6, and it predicted the changes between one laboratory's films no better than assuming none. In–Zn and In–Ga–Zn oxides read 0.45 to 0.75, and no oxide of Hf or Zr could be checked. Other temperatures are nearly unchecked, and the cold values can be much lower still, as Si₃N₄'s was at 100 K.", "at_300_k_w_per_m_k": 0.759, "along_x_y_and_z_at_300_k_w_per_m_k": [0.751, 0.761, 0.765], "by_temperature_w_per_m_k": {"100 K": 0.444, "150 K": 0.571, "200 K": 0.657, "250 K": 0.717, "300 K": 0.759, "400 K": 0.811, "500 K": 0.84, "600 K": 0.858}}, "dielectric_response": {"method": "Perturbation theory in r²SCAN+rVV10 by our DFT code, on a shifted 2×2×2 mesh, with the ions' part from the harmonic modes at Γ. One soft mode can dominate that part in a cell.", "known_error": "These weren't themselves checked against measurements. In 356 oxide cells both constants were a median 2% above those of a method in VASP, whose static constant erred by about 25% against measured oxides. That one was 1.6 to 1.8 times too high for five of nine films with much La or Zr, and only 0.4 to 0.6 of the four highest measured constants, those of Nb₂O₅, SrTa₂O₆, LaLuO₃ and a bismuth borate.", "electronic_dielectric_constant": 3.87, "static_dielectric_constant": 13.6, "mean_born_charges_e": {"Ga": 2.9, "Hf": 4.82, "O": -2.08, "Zn": 2.11}}, "run_times": ["r²SCAN+rVV10 relaxation, perturbation theory with a field and Allen–Feldman sums in our DFT code (96 atoms): 625 s on 16 vCPUs (AMD EPYC)."]}